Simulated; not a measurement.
{"material": "amorphous Be₁O₀.₆₁N₀.₂₆ on 4H-SiC", "family": "amorphous insulators on GaN and silicon carbide", "design": {"channel": "4H-SiC", "host": "Be", "guest": null, "share": 0.5, "nitrogen": 0.3}, "what": "one periodic stack of amorphous Be₁O₀.₆₁N₀.₂₆ and 4H-SiC(0001), with two interfaces", "formula": "Be81C120H24N24O57Si120", "method": "Quenched from the melt with the learned potential PET-MAD, and partly relaxed in r²SCAN with the channel's inner planes held. The barriers use this stack's line-up, HSE06 edges for the channel, and dielectric-dependent PBE0 edges for the vibrating glass. The channel is two mirrored halves, whose backs are capped with hydrogen and face each other across a gap.", "check_against_measurements": {"summary": "Barriers for holes were compared with 18 photoemission values from three groups, mostly of simple oxides on GaN. A change of insulator within one group's values was 0.63 eV off, against 1.03 eV for predicting no change, but among the metal oxides alone it was hardly better than predicting no change. Barriers for electrons failed the same check (1.6 eV off, no better than no change), and oxynitrides, the interface's own dipole and the other properties are unchecked.", "properties": {"barrier for holes": {"bar": "missed, with an error in a change of 0.63 eV, where 0.5 was allowed and predicting no change gives 1.03", "least_change_taken_as_resolved": "0.65 eV"}}, "failed": {"barrier for electrons": "an error in a change of 1.63 eV, against a bar of 0.50 and 1.60 for predicting no change"}}, "known_limit": "Against 12 measured cases on GaN and SiC, ten of this method's conduction edges were within about 0.8 eV, as often high as low. MgO's was about 3 eV too low, and that of an oxide of Al and Ti 1.5 eV too high. So a change in the barrier for electrons between insulators was no better than predicting none.", "caveats": ["By our own rule, a cell is partly crystallised if its cations' strongest Bragg peak is over half a perfect crystal's. Glassy ones have 0.15 to 0.4 of it, and some lie between.", "The hybrid's gaps of these glasses can miss those of real films by about 2 eV either way. Silica's is 9.9 eV against a measured 8.9 (Afanas'ev and Stesmans, 2000), and MgO's barriers on GaN are 2.3 eV for holes and 0.1 for electrons, against a measured 1.2 and 2.8 (Supardan and colleagues, 2019)."], "quench_ps": 13.8, "partly_crystallised": false, "strongest_bragg_peak_of_the_cations": 0.269, "barriers_ev": {"electrons": 2.126, "holes": 1.322}, "r2scan_gap_at_one_k_point_ev": 2.047, "largest_force_left_ev_angstrom": 0.038, "structure_from_learned_potential": {"lattice_angstrom": [[9.228, 5.328, 0.0], [-9.228, 5.328, 0.0], [0.0, 0.0, 43.975]], "sites_fractional": [["Si", 0.0034, 0.5019, 0.6223], ["Si", 0.1732, 0.8408, 0.6228], ["Si", 0.0013, 0.0089, 0.6238], ["Si", 0.1726, 0.3356, 0.6228], ["Si", 0.3325, 0.6657, 0.6237], ["Si", 0.3383, 0.169, 0.6209], ["Si", 0.5036, 0.5002, 0.6228], ["Si", 0.6633, 0.8335, 0.6246], ["Si", 0.5027, 0.008, 0.6224], ["Si", 0.6696, 0.3349, 0.6212], ["Si", 0.8382, 0.666, 0.6235], ["Si", 0.829, 0.1666, 0.6252], ["C", 0.1689, 0.6699, 0.609], ["C", 0.3362, 0.0032, 0.6073], ["C", 0.171, 0.1697, 0.6082], ["C", 0.3376, 0.5027, 0.6088], ["C", 0.499, 0.8356, 0.6101], ["C", 0.5037, 0.3364, 0.6077], ["C", 0.67, 0.669, 0.6105], ["C", 0.8302, 0.9994, 0.6095], ["C", 0.6685, 0.1698, 0.6078], ["C", 0.8365, 0.5007, 0.6081], ["C", 0.0023, 0.8376, 0.6106], ["C", 0.0025, 0.333, 0.6102], ["Si", 0.1672, 0.6673, 0.5659], ["Si", 0.3337, 0.0003, 0.5651], ["Si", 0.1671, 0.1671, 0.5656], ["Si", 0.334, 0.5004, 0.5658], ["Si", 0.5, 0.8339, 0.5663], ["Si", 0.5005, 0.3338, 0.5652], ["Si", 0.6674, 0.6675, 0.5664], ["Si", 0.8322, 0.9995, 0.5665], ["Si", 0.6671, 0.167, 0.5655], ["Si", 0.8339, 0.5, 0.5654], ["Si", 0.0002, 0.8342, 0.5665], ["Si", 0.0001, 0.3327, 0.5665], ["C", 0.1667, 0.5, 0.5517], ["C", 0.3333, 0.8333, 0.5517], ["C", 0.1667, 1.0, 0.5517], ["C", 0.3333, 0.3333, 0.5517], ["C", 0.5, 0.6667, 0.5517], ["C", 0.5, 0.1667, 0.5517], ["C", 0.6667, 0.5, 0.5517], ["C", 0.8333, 0.8333, 0.5517], ["C", 0.6667, 1.0, 0.5517], ["C", 0.8333, 0.3333, 0.5517], ["C", 0.0, 0.6667, 0.5517], ["C", 0.0, 0.1667, 0.5517], ["Si", 0.1667, 0.5, 0.5087], ["Si", 0.3333, 0.8333, 0.5087], ["Si", 0.1667, 1.0, 0.5087], ["Si", 0.3333, 0.3333, 0.5087], ["Si", 0.5, 0.6667, 0.5087], ["Si", 0.5, 0.1667, 0.5087], ["Si", 0.6667, 0.5, 0.5087], ["Si", 0.8333, 0.8333, 0.5087], ["Si", 0.6667, 1.0, 0.5087], ["Si", 0.8333, 0.3333, 0.5087], ["Si", 0.0, 0.6667, 0.5087], ["Si", 0.0, 0.1667, 0.5087], ["C", 0.1667, 0.6667, 0.4943], ["C", 0.3333, 0.0, 0.4943], ["C", 0.1667, 0.1667, 0.4943], ["C", 0.3333, 0.5, 0.4943], ["C", 0.5, 0.8333, 0.4943], ["C", 0.5, 0.3333, 0.4943], ["C", 0.6667, 0.6667, 0.4943], ["C", 0.8333, 0.0, 0.4943], ["C", 0.6667, 0.1667, 0.4943], ["C", 0.8333, 0.5, 0.4943], ["C", 0.0, 0.8333, 0.4943], ["C", 0.0, 0.3333, 0.4943], ["Si", 0.1667, 0.6667, 0.4514], ["Si", 0.3333, 0.0, 0.4514], ["Si", 0.1667, 0.1667, 0.4514], ["Si", 0.3333, 0.5, 0.4514], ["Si", 0.5, 0.8333, 0.4514], ["Si", 0.5, 0.3333, 0.4514], ["Si", 0.6667, 0.6667, 0.4514], ["Si", 0.8333, 0.0, 0.4514], ["Si", 0.6667, 0.1667, 0.4514], ["Si", 0.8333, 0.5, 0.4514], ["Si", 0.0, 0.8333, 0.4514], ["Si", 0.0, 0.3333, 0.4514], ["C", 1.0, 0.5, 0.4372], ["C", 0.1667, 0.8333, 0.4372], ["C", 0.0, 0.0, 0.4372], ["C", 0.1667, 0.3333, 0.4372], ["C", 0.3333, 0.6667, 0.4372], ["C", 0.3333, 0.1667, 0.4372], ["C", 0.5, 0.5, 0.4372], ["C", 0.6667, 0.8333, 0.4372], ["C", 0.5, 1.0, 0.4372], ["C", 0.6667, 0.3333, 0.4372], ["C", 0.8333, 0.6667, 0.4372], ["C", 0.8333, 0.1667, 0.4372], ["Si", 1.0, 0.5, 0.3941], ["Si", 0.1667, 0.8333, 0.3941], ["Si", 0.0, 0.0, 0.3941], ["Si", 0.1667, 0.3333, 0.3941], ["Si", 0.3333, 0.6667, 0.3941], ["Si", 0.3333, 0.1667, 0.3941], ["Si", 0.5, 0.5, 0.3941], ["Si", 0.6667, 0.8333, 0.3941], ["Si", 0.5, 1.0, 0.3941], ["Si", 0.6667, 0.3333, 0.3941], ["Si", 0.8333, 0.6667, 0.3941], ["Si", 0.8333, 0.1667, 0.3941], ["C", 0.1667, 0.6667, 0.3798], ["C", 0.3333, 0.0, 0.3798], ["C", 0.1667, 0.1667, 0.3798], ["C", 0.3333, 0.5, 0.3798], ["C", 0.5, 0.8333, 0.3798], ["C", 0.5, 0.3333, 0.3798], ["C", 0.6667, 0.6667, 0.3798], ["C", 0.8333, 0.0, 0.3798], ["C", 0.6667, 0.1667, 0.3798], ["C", 0.8333, 0.5, 0.3798], ["C", 0.0, 0.8333, 0.3798], ["C", 0.0, 0.3333, 0.3798], ["H", 0.1667, 0.6667, 0.3555], ["H", 0.3333, 0.0, 0.3555], ["H", 0.1667, 0.1667, 0.3555], ["H", 0.3333, 0.5, 0.3555], ["H", 0.5, 0.8333, 0.3555], ["H", 0.5, 0.3333, 0.3555], ["H", 0.6667, 0.6667, 0.3555], ["H", 0.8333, 0.0, 0.3555], ["H", 0.6667, 0.1667, 0.3555], ["H", 0.8333, 0.5, 0.3555], ["H", 0.0, 0.8333, 0.3555], ["H", 0.0, 0.3333, 0.3555], ["Si", 0.0078, 0.5038, 0.9995], ["Si", 0.166, 0.8371, 0.0024], ["Si", 0.9991, 0.0084, 0.9976], ["Si", 0.1726, 0.3412, 0.9996], ["Si", 0.3391, 0.6739, 0.9998], ["Si", 0.3265, 0.1692, 0.9989], ["Si", 0.5135, 0.5078, 0.9958], ["Si", 0.6667, 0.8376, 0.0008], ["Si", 0.4954, 0.0014, 0.0004], ["Si", 0.6581, 0.3267, 0.9974], ["Si", 0.8331, 0.6692, 0.0072], ["Si", 0.8327, 0.168, 0.9993], ["C", 0.169, 0.6703, 0.015], ["C", 0.3321, 0.0047, 0.0152], ["C", 0.1645, 0.1713, 0.0143], ["C", 0.3425, 0.5071, 0.0127], ["C", 0.5021, 0.839, 0.0148], ["C", 0.4987, 0.3361, 0.0129], ["C", 0.6682, 0.6716, 0.0151], ["C", 0.833, 0.0021, 0.014], ["C", 0.665, 0.1672, 0.0137], ["C", 0.8326, 0.4987, 0.0113], ["C", 0.9991, 0.8379, 0.0144], ["C", 0.0019, 0.336, 0.0139], ["Si", 0.1676, 0.6669, 0.0575], ["Si", 0.3339, 0.0014, 0.0576], ["Si", 0.1664, 0.1679, 0.0569], ["Si", 0.3355, 0.5007, 0.0563], ["Si", 0.5003, 0.8347, 0.0574], ["Si", 0.4989, 0.3335, 0.0561], ["Si", 0.6659, 0.6671, 0.0581], ["Si", 0.8337, 0.0008, 0.0569], ["Si", 0.6657, 0.1664, 0.0568], ["Si", 0.8329, 0.4986, 0.0571], ["Si", 0.0002, 0.8351, 0.058], ["Si", 0.0008, 0.3336, 0.0569], ["C", 0.1667, 0.5, 0.0714], ["C", 0.3333, 0.8333, 0.0714], ["C", 0.1667, 1.0, 0.0714], ["C", 0.3333, 0.3333, 0.0714], ["C", 0.5, 0.6667, 0.0714], ["C", 0.5, 0.1667, 0.0714], ["C", 0.6667, 0.5, 0.0714], ["C", 0.8333, 0.8333, 0.0714], ["C", 0.6667, 1.0, 0.0714], ["C", 0.8333, 0.3333, 0.0714], ["C", 0.0, 0.6667, 0.0714], ["C", 0.0, 0.1667, 0.0714], ["Si", 0.1667, 0.5, 0.1145], ["Si", 0.3333, 0.8333, 0.1145], ["Si", 0.1667, 1.0, 0.1145], ["Si", 0.3333, 0.3333, 0.1145], ["Si", 0.5, 0.6667, 0.1145], ["Si", 0.5, 0.1667, 0.1145], ["Si", 0.6667, 0.5, 0.1145], ["Si", 0.8333, 0.8333, 0.1145], ["Si", 0.6667, 1.0, 0.1145], ["Si", 0.8333, 0.3333, 0.1145], ["Si", 0.0, 0.6667, 0.1145], ["Si", 0.0, 0.1667, 0.1145], ["C", 0.1667, 0.6667, 0.1289], ["C", 0.3333, 0.0, 0.1289], ["C", 0.1667, 0.1667, 0.1289], ["C", 0.3333, 0.5, 0.1289], ["C", 0.5, 0.8333, 0.1289], ["C", 0.5, 0.3333, 0.1289], ["C", 0.6667, 0.6667, 0.1289], ["C", 0.8333, 0.0, 0.1289], ["C", 0.6667, 0.1667, 0.1289], ["C", 0.8333, 0.5, 0.1289], ["C", 0.0, 0.8333, 0.1289], ["C", 0.0, 0.3333, 0.1289], ["Si", 0.1667, 0.6667, 0.1718], ["Si", 0.3333, 0.0, 0.1718], ["Si", 0.1667, 0.1667, 0.1718], ["Si", 0.3333, 0.5, 0.1718], ["Si", 0.5, 0.8333, 0.1718], ["Si", 0.5, 0.3333, 0.1718], ["Si", 0.6667, 0.6667, 0.1718], ["Si", 0.8333, 0.0, 0.1718], ["Si", 0.6667, 0.1667, 0.1718], ["Si", 0.8333, 0.5, 0.1718], ["Si", 0.0, 0.8333, 0.1718], ["Si", 0.0, 0.3333, 0.1718], ["C", 1.0, 0.5, 0.186], ["C", 0.1667, 0.8333, 0.186], ["C", 0.0, 0.0, 0.186], ["C", 0.1667, 0.3333, 0.186], ["C", 0.3333, 0.6667, 0.186], ["C", 0.3333, 0.1667, 0.186], ["C", 0.5, 0.5, 0.186], ["C", 0.6667, 0.8333, 0.186], ["C", 0.5, 1.0, 0.186], ["C", 0.6667, 0.3333, 0.186], ["C", 0.8333, 0.6667, 0.186], ["C", 0.8333, 0.1667, 0.186], ["Si", 1.0, 0.5, 0.229], ["Si", 0.1667, 0.8333, 0.229], ["Si", 0.0, 0.0, 0.229], ["Si", 0.1667, 0.3333, 0.229], ["Si", 0.3333, 0.6667, 0.229], ["Si", 0.3333, 0.1667, 0.229], ["Si", 0.5, 0.5, 0.229], ["Si", 0.6667, 0.8333, 0.229], ["Si", 0.5, 1.0, 0.229], ["Si", 0.6667, 0.3333, 0.229], ["Si", 0.8333, 0.6667, 0.229], ["Si", 0.8333, 0.1667, 0.229], ["C", 0.1667, 0.6667, 0.2434], ["C", 0.3333, 0.0, 0.2434], ["C", 0.1667, 0.1667, 0.2434], ["C", 0.3333, 0.5, 0.2434], ["C", 0.5, 0.8333, 0.2434], ["C", 0.5, 0.3333, 0.2434], ["C", 0.6667, 0.6667, 0.2434], ["C", 0.8333, 0.0, 0.2434], ["C", 0.6667, 0.1667, 0.2434], ["C", 0.8333, 0.5, 0.2434], ["C", 0.0, 0.8333, 0.2434], ["C", 0.0, 0.3333, 0.2434], ["H", 0.1667, 0.6667, 0.2677], ["H", 0.3333, 0.0, 0.2677], ["H", 0.1667, 0.1667, 0.2677], ["H", 0.3333, 0.5, 0.2677], ["H", 0.5, 0.8333, 0.2677], ["H", 0.5, 0.3333, 0.2677], ["H", 0.6667, 0.6667, 0.2677], ["H", 0.8333, 0.0, 0.2677], ["H", 0.6667, 0.1667, 0.2677], ["H", 0.8333, 0.5, 0.2677], ["H", 0.0, 0.8333, 0.2677], ["H", 0.0, 0.3333, 0.2677], ["Be", 0.1851, 0.015, 0.7266], ["N", 0.6927, 0.662, 0.7086], ["Be", 0.485, 0.1624, 0.7954], ["Be", 0.6765, 0.6933, 0.7471], ["O", 0.059, 0.5238, 0.8136], ["Be", 0.903, 0.4753, 0.8254], ["Be", 0.6097, 0.7196, 0.835], ["O", 0.2892, 0.3189, 0.7561], ["Be", 0.1503, 0.9929, 0.9499], ["Be", 0.509, 0.7871, 0.9452], ["N", 0.5728, 0.5387, 0.9582], ["Be", 0.7395, 0.5512, 0.7288], ["Be", 0.6976, 0.3806, 0.8698], ["O", 0.6317, 0.8142, 0.6627], ["Be", 0.9936, 0.4937, 0.9283], ["N", 0.1582, 0.6705, 0.8676], ["O", 0.3508, 0.2843, 0.8575], ["O", 0.964, 0.7795, 0.8001], ["O", 0.3683, 0.489, 0.709], ["O", 0.4984, 0.8676, 0.708], ["Be", 0.5914, 0.0101, 0.7304], ["Be", 0.012, 0.6034, 0.7264], ["O", 0.1996, 0.3432, 0.6608], ["N", 0.4732, 0.2039, 0.76], ["Be", 0.1609, 0.6227, 0.6758], ["O", 0.501, 0.0315, 0.6599], ["Be", 0.2029, 0.5239, 0.9493], ["O", 0.0377, 0.5097, 0.9631], ["Be", 0.1298, 0.1997, 0.7411], ["Be", 0.5328, 0.2299, 0.8947], ["O", 0.7146, 0.0266, 0.753], ["N", 0.7279, 0.5785, 0.7639], ["O", 0.1668, 0.846, 0.9652], ["O", 0.8259, 0.1575, 0.9632], ["Be", 0.89, 0.9563, 0.9332], ["O", 0.8958, 0.094, 0.9098], ["N", 0.616, 0.1329, 0.805], ["O", 0.7805, 0.4411, 0.8019], ["O", 0.7408, 0.1043, 0.8548], ["O", 0.266, 0.9806, 0.8667], ["Be", 0.0792, 0.7918, 0.7744], ["Be", 0.2914, 0.8176, 0.9531], ["Be", 0.9845, 0.6037, 0.8766], ["Be", 0.8574, 0.7006, 0.6933], ["N", 0.1731, 0.1523, 0.7105], ["N", 0.0124, 0.0138, 0.9596], ["Be", 0.4781, 0.7922, 0.6777], ["Be", 0.4961, 0.6996, 0.7899], ["Be", 0.2009, 0.0541, 0.7971], ["Be", 0.3602, 0.3041, 0.8225], ["O", 0.6547, 0.7905, 0.8673], ["Be", 0.7245, 0.2856, 0.7866], ["Be", 0.35, 0.0203, 0.6746], ["Be", 0.3058, 0.4871, 0.8344], ["Be", 0.3851, 0.1561, 0.852], ["Be", 0.8627, 0.5479, 0.7729], ["N", 0.0084, 0.0501, 0.6611], ["O", 0.4361, 0.6304, 0.823], ["Be", 0.5994, 0.4227, 0.9416], ["O", 0.1569, 0.5386, 0.9153], ["Be", 0.0539, 0.1668, 0.8942], ["O", 0.8389, 0.9642, 0.7046], ["Be", 0.5927, 0.0996, 0.8479], ["N", 0.309, 0.1566, 0.9597], ["Be", 0.7807, 0.331, 0.7264], ["O", 0.8411, 0.6377, 0.6602], ["N", 0.1636, 0.9683, 0.7643], ["Be", 0.2381, 0.3979, 0.7795], ["Be", 0.1953, 0.5448, 0.8813], ["Be", 0.3643, 0.5612, 0.7421], ["O", 0.1164, 0.9327, 0.9125], ["Be", 0.5188, 0.2224, 0.7253], ["Be", 0.2176, 0.2404, 0.9443], ["O", 0.2221, 0.3482, 0.8128], ["N", 0.822, 0.8671, 0.7651], ["N", 0.5614, 0.2231, 0.8606], ["Be", 0.8777, 0.1979, 0.7677], ["Be", 0.1118, 0.5606, 0.7785], ["Be", 0.6587, 0.1577, 0.676], ["N", 0.3412, 0.691, 0.9608], ["O", 0.6663, 0.3373, 0.6598], ["Be", 0.7105, 0.9136, 0.7775], ["Be", 0.152, 0.1873, 0.6759], ["Be", 0.8692, 0.2, 0.9314], ["N", 0.031, 0.6333, 0.7618], ["O", 0.2011, 0.2502, 0.9092], ["Be", 0.166, 0.6577, 0.8314], ["O", 0.7159, 0.6689, 0.8192], ["O", 0.152, 0.6879, 0.7059], ["Be", 0.9613, 0.774, 0.9184], ["O", 0.4637, 0.9894, 0.9625], ["Be", 0.0009, 0.9796, 0.6946], ["Be", 0.0472, 0.208, 0.8214], ["Be", 0.1009, 0.9231, 0.8766], ["Be", 0.6558, 0.5072, 0.7986], ["O", 0.6481, 0.3883, 0.9069], ["O", 0.4746, 0.9031, 0.858], ["N", 0.3232, 0.6492, 0.6634], ["N", 0.8016, 0.1564, 0.6631], ["O", 0.441, 0.9425, 0.7556], ["N", 0.5866, 0.8653, 0.8017], ["Be", 0.0006, 0.0117, 0.8434], ["O", 0.3602, 0.174, 0.6587], ["Be", 0.8749, 0.0726, 0.6763], ["N", 0.0204, 0.157, 0.8583], ["Be", 0.5553, 0.9841, 0.7837], ["Be", 0.2714, 0.3315, 0.8789], ["O", 0.4917, 0.3408, 0.7069], ["Be", 0.4302, 0.3193, 0.7706], ["O", 0.5115, 0.652, 0.7576], ["Be", 0.7322, 0.3353, 0.9298], ["O", 0.2929, 0.7978, 0.8188], ["Be", 0.5694, 0.8642, 0.8805], ["Be", 0.865, 0.1143, 0.8724], ["Be", 0.2835, 0.9742, 0.9037], ["O", 0.9042, 0.1926, 0.8034], ["Be", 0.9888, 0.9379, 0.7807], ["Be", 0.3655, 0.871, 0.723], ["O", 0.0591, 0.053, 0.809], ["Be", 0.8812, 0.7562, 0.831], ["N", 0.3074, 0.9819, 0.7115], ["O", 0.8545, 0.4918, 0.8582], ["Be", 0.3515, 0.0284, 0.7521], ["N", 0.9446, 0.8539, 0.8605], ["O", 0.982, 0.1642, 0.7491], ["Be", 0.3304, 0.3131, 0.7184], ["O", 0.9893, 0.6406, 0.912], ["O", 0.6386, 0.1808, 0.7124], ["O", 0.2671, 0.4691, 0.8678], ["Be", 0.45, 0.8193, 0.8256], ["Be", 0.3114, 0.4951, 0.6761], ["Be", 0.7579, 0.1224, 0.8198], ["Be", 0.6832, 0.7001, 0.9446], ["O", 0.6508, 0.818, 0.9633], ["Be", 0.4595, 0.1529, 0.9503], ["Be", 0.1694, 0.6962, 0.9052], ["Be", 0.4677, 0.96, 0.9233], ["O", 0.0072, 0.8389, 0.7021], ["O", 0.1892, 0.3612, 0.9617], ["O", 0.3452, 0.1367, 0.8145], ["Be", 0.7119, 0.8109, 0.6937], ["O", 0.2053, 0.8682, 0.6595], ["O", 0.8675, 0.3367, 0.9189], ["O", 0.4462, 0.0992, 0.9152], ["O", 0.5521, 0.8812, 0.9153], ["Be", 0.8507, 0.0033, 0.7405], ["Be", 0.5348, 0.5209, 0.6971], ["Be", 0.7951, 0.8033, 0.8836], ["N", 0.8423, 0.4979, 0.7115], ["Be", 0.5042, 0.3235, 0.6709], ["Be", 0.8441, 0.491, 0.6744], ["O", 0.2957, 0.8419, 0.9175], ["O", 0.4997, 0.4755, 0.6604], ["O", 0.4895, 0.404, 0.8006], ["O", 0.8236, 0.3081, 0.7584], ["Be", 0.1543, 0.8351, 0.6953], ["N", 0.63, 0.3028, 0.9589], ["Be", 0.8051, 0.7288, 0.7846], ["N", 0.8157, 0.7854, 0.9203], ["O", 0.005, 0.5169, 0.6599], ["O", 0.2292, 0.5231, 0.7645], ["Be", 0.3012, 0.8527, 0.8543]]}, "structure_after_r2scan": {"lattice_angstrom": [[9.228, 5.328, 0.0], [-9.228, 5.328, 0.0], [0.0, 0.0, 43.975]], "sites_fractional": [["Si", 0.0009, 0.4986, 0.6222], ["Si", 0.1706, 0.8371, 0.6228], ["Si", 0.9987, 0.0046, 0.6239], ["Si", 0.1697, 0.3318, 0.6228], ["Si", 0.33, 0.6612, 0.6239], ["Si", 0.3358, 0.1652, 0.6211], ["Si", 0.5014, 0.4966, 0.623], ["Si", 0.662, 0.8297, 0.6247], ["Si", 0.5004, 0.0042, 0.6224], ["Si", 0.6674, 0.3323, 0.6214], ["Si", 0.8366, 0.6631, 0.6237], ["Si", 0.8268, 0.1629, 0.6255], ["C", 0.1669, 0.6668, 0.609], ["C", 0.3342, 0.9998, 0.6073], ["C", 0.1688, 0.1664, 0.6084], ["C", 0.3356, 0.499, 0.6088], ["C", 0.4976, 0.8324, 0.6103], ["C", 0.5014, 0.3332, 0.6078], ["C", 0.6683, 0.6656, 0.6106], ["C", 0.8284, 0.9964, 0.6095], ["C", 0.6665, 0.167, 0.608], ["C", 0.8344, 0.4981, 0.6081], ["C", 0.0004, 0.8344, 0.6104], ["C", 0.0004, 0.3302, 0.6102], ["Si", 0.1669, 0.6668, 0.566], ["Si", 0.3335, 0.9999, 0.5652], ["Si", 0.1669, 0.1666, 0.5657], ["Si", 0.3337, 0.4998, 0.5659], ["Si", 0.4996, 0.8334, 0.5665], ["Si", 0.5001, 0.3333, 0.5653], ["Si", 0.6672, 0.6669, 0.5665], ["Si", 0.8318, 0.999, 0.5666], ["Si", 0.6669, 0.1666, 0.5657], ["Si", 0.8335, 0.4995, 0.5656], ["Si", 0.9998, 0.8336, 0.5666], ["Si", 0.9998, 0.3321, 0.5665], ["C", 0.1667, 0.5, 0.5517], ["C", 0.3333, 0.8333, 0.5517], ["C", 0.1667, 1.0, 0.5517], ["C", 0.3333, 0.3333, 0.5517], ["C", 0.5, 0.6667, 0.5517], ["C", 0.5, 0.1667, 0.5517], ["C", 0.6667, 0.5, 0.5517], ["C", 0.8333, 0.8333, 0.5517], ["C", 0.6667, 1.0, 0.5517], ["C", 0.8333, 0.3333, 0.5517], ["C", 0.0, 0.6667, 0.5517], ["C", 0.0, 0.1667, 0.5517], ["Si", 0.1667, 0.5, 0.5087], ["Si", 0.3333, 0.8333, 0.5087], ["Si", 0.1667, 1.0, 0.5087], ["Si", 0.3333, 0.3333, 0.5087], ["Si", 0.5, 0.6667, 0.5087], ["Si", 0.5, 0.1667, 0.5087], ["Si", 0.6667, 0.5, 0.5087], ["Si", 0.8333, 0.8333, 0.5087], ["Si", 0.6667, 1.0, 0.5087], ["Si", 0.8333, 0.3333, 0.5087], ["Si", 0.0, 0.6667, 0.5087], ["Si", 0.0, 0.1667, 0.5087], ["C", 0.1667, 0.6667, 0.4943], ["C", 0.3333, 0.0, 0.4943], ["C", 0.1667, 0.1667, 0.4943], ["C", 0.3333, 0.5, 0.4943], ["C", 0.5, 0.8333, 0.4943], ["C", 0.5, 0.3333, 0.4943], ["C", 0.6667, 0.6667, 0.4943], ["C", 0.8333, 0.0, 0.4943], ["C", 0.6667, 0.1667, 0.4943], ["C", 0.8333, 0.5, 0.4943], ["C", 0.0, 0.8333, 0.4943], ["C", 0.0, 0.3333, 0.4943], ["Si", 0.1667, 0.6667, 0.4514], ["Si", 0.3333, 0.0, 0.4514], ["Si", 0.1667, 0.1667, 0.4514], ["Si", 0.3333, 0.5, 0.4514], ["Si", 0.5, 0.8333, 0.4514], ["Si", 0.5, 0.3333, 0.4514], ["Si", 0.6667, 0.6667, 0.4514], ["Si", 0.8333, 0.0, 0.4514], ["Si", 0.6667, 0.1667, 0.4514], ["Si", 0.8333, 0.5, 0.4514], ["Si", 0.0, 0.8333, 0.4514], ["Si", 0.0, 0.3333, 0.4514], ["C", 1.0, 0.5, 0.4372], ["C", 0.1667, 0.8333, 0.4372], ["C", 0.0, 0.0, 0.4372], ["C", 0.1667, 0.3333, 0.4372], ["C", 0.3333, 0.6667, 0.4372], ["C", 0.3333, 0.1667, 0.4372], ["C", 0.5, 0.5, 0.4372], ["C", 0.6667, 0.8333, 0.4372], ["C", 0.5, 1.0, 0.4372], ["C", 0.6667, 0.3333, 0.4372], ["C", 0.8333, 0.6667, 0.4372], ["C", 0.8333, 0.1667, 0.4372], ["Si", 1.0, 0.5, 0.3941], ["Si", 0.1667, 0.8333, 0.3941], ["Si", 0.0, 0.0, 0.3941], ["Si", 0.1667, 0.3333, 0.3941], ["Si", 0.3333, 0.6667, 0.3941], ["Si", 0.3333, 0.1667, 0.3941], ["Si", 0.5, 0.5, 0.3941], ["Si", 0.6667, 0.8333, 0.3941], ["Si", 0.5, 1.0, 0.3941], ["Si", 0.6667, 0.3333, 0.3941], ["Si", 0.8333, 0.6667, 0.3941], ["Si", 0.8333, 0.1667, 0.3941], ["C", 0.1667, 0.6667, 0.3798], ["C", 0.3333, 0.0, 0.3798], ["C", 0.1667, 0.1667, 0.3798], ["C", 0.3333, 0.5, 0.3798], ["C", 0.5, 0.8333, 0.3798], ["C", 0.5, 0.3333, 0.3798], ["C", 0.6667, 0.6667, 0.3798], ["C", 0.8333, 0.0, 0.3798], ["C", 0.6667, 0.1667, 0.3798], ["C", 0.8333, 0.5, 0.3798], ["C", 0.0, 0.8333, 0.3798], ["C", 0.0, 0.3333, 0.3798], ["H", 0.1667, 0.6667, 0.3555], ["H", 0.3333, 0.0, 0.3555], ["H", 0.1667, 0.1667, 0.3555], ["H", 0.3333, 0.5, 0.3555], ["H", 0.5, 0.8333, 0.3555], ["H", 0.5, 0.3333, 0.3555], ["H", 0.6667, 0.6667, 0.3555], ["H", 0.8333, 0.0, 0.3555], ["H", 0.6667, 0.1667, 0.3555], ["H", 0.8333, 0.5, 0.3555], ["H", 0.0, 0.8333, 0.3555], ["H", 0.0, 0.3333, 0.3555], ["Si", 0.0047, 0.4998, 0.9997], ["Si", 0.1641, 0.8331, 0.0026], ["Si", 0.9992, 0.0071, 0.9976], ["Si", 0.1701, 0.3375, 0.9999], ["Si", 0.3363, 0.669, 0.0], ["Si", 0.3254, 0.165, 0.9989], ["Si", 0.512, 0.5038, 0.9961], ["Si", 0.6649, 0.8339, 0.0011], ["Si", 0.4939, 0.997, 0.0005], ["Si", 0.6558, 0.3225, 0.9975], ["Si", 0.8314, 0.6659, 0.0069], ["Si", 0.8305, 0.1643, 0.9995], ["C", 0.1667, 0.6667, 0.0151], ["C", 0.3308, 0.0009, 0.0153], ["C", 0.164, 0.1688, 0.0145], ["C", 0.3401, 0.5031, 0.013], ["C", 0.5002, 0.8351, 0.0148], ["C", 0.4972, 0.3326, 0.0131], ["C", 0.6668, 0.6688, 0.0154], ["C", 0.8318, 0.9991, 0.014], ["C", 0.6633, 0.1636, 0.0138], ["C", 0.8307, 0.4956, 0.0115], ["C", 0.9974, 0.8353, 0.0143], ["C", 0.9995, 0.3324, 0.0141], ["Si", 0.1673, 0.6663, 0.0574], ["Si", 0.3337, 0.0008, 0.0575], ["Si", 0.1662, 0.1675, 0.0569], ["Si", 0.3352, 0.5001, 0.0563], ["Si", 0.5001, 0.8342, 0.0574], ["Si", 0.4985, 0.3328, 0.0562], ["Si", 0.6659, 0.6669, 0.0582], ["Si", 0.8335, 0.0002, 0.0568], ["Si", 0.6652, 0.1656, 0.0567], ["Si", 0.8325, 0.4983, 0.0571], ["Si", 0.9995, 0.8345, 0.0579], ["Si", 0.0003, 0.3329, 0.0569], ["C", 0.1667, 0.5, 0.0714], ["C", 0.3333, 0.8333, 0.0714], ["C", 0.1667, 1.0, 0.0714], ["C", 0.3333, 0.3333, 0.0714], ["C", 0.5, 0.6667, 0.0714], ["C", 0.5, 0.1667, 0.0714], ["C", 0.6667, 0.5, 0.0714], ["C", 0.8333, 0.8333, 0.0714], ["C", 0.6667, 1.0, 0.0714], ["C", 0.8333, 0.3333, 0.0714], ["C", 0.0, 0.6667, 0.0714], ["C", 0.0, 0.1667, 0.0714], ["Si", 0.1667, 0.5, 0.1145], ["Si", 0.3333, 0.8333, 0.1145], ["Si", 0.1667, 1.0, 0.1145], ["Si", 0.3333, 0.3333, 0.1145], ["Si", 0.5, 0.6667, 0.1145], ["Si", 0.5, 0.1667, 0.1145], ["Si", 0.6667, 0.5, 0.1145], ["Si", 0.8333, 0.8333, 0.1145], ["Si", 0.6667, 1.0, 0.1145], ["Si", 0.8333, 0.3333, 0.1145], ["Si", 0.0, 0.6667, 0.1145], ["Si", 0.0, 0.1667, 0.1145], ["C", 0.1667, 0.6667, 0.1289], ["C", 0.3333, 0.0, 0.1289], ["C", 0.1667, 0.1667, 0.1289], ["C", 0.3333, 0.5, 0.1289], ["C", 0.5, 0.8333, 0.1289], ["C", 0.5, 0.3333, 0.1289], ["C", 0.6667, 0.6667, 0.1289], ["C", 0.8333, 0.0, 0.1289], ["C", 0.6667, 0.1667, 0.1289], ["C", 0.8333, 0.5, 0.1289], ["C", 0.0, 0.8333, 0.1289], ["C", 0.0, 0.3333, 0.1289], ["Si", 0.1667, 0.6667, 0.1718], ["Si", 0.3333, 0.0, 0.1718], ["Si", 0.1667, 0.1667, 0.1718], ["Si", 0.3333, 0.5, 0.1718], ["Si", 0.5, 0.8333, 0.1718], ["Si", 0.5, 0.3333, 0.1718], ["Si", 0.6667, 0.6667, 0.1718], ["Si", 0.8333, 0.0, 0.1718], ["Si", 0.6667, 0.1667, 0.1718], ["Si", 0.8333, 0.5, 0.1718], ["Si", 0.0, 0.8333, 0.1718], ["Si", 0.0, 0.3333, 0.1718], ["C", 1.0, 0.5, 0.186], ["C", 0.1667, 0.8333, 0.186], ["C", 0.0, 0.0, 0.186], ["C", 0.1667, 0.3333, 0.186], ["C", 0.3333, 0.6667, 0.186], ["C", 0.3333, 0.1667, 0.186], ["C", 0.5, 0.5, 0.186], ["C", 0.6667, 0.8333, 0.186], ["C", 0.5, 1.0, 0.186], ["C", 0.6667, 0.3333, 0.186], ["C", 0.8333, 0.6667, 0.186], ["C", 0.8333, 0.1667, 0.186], ["Si", 1.0, 0.5, 0.229], ["Si", 0.1667, 0.8333, 0.229], ["Si", 0.0, 0.0, 0.229], ["Si", 0.1667, 0.3333, 0.229], ["Si", 0.3333, 0.6667, 0.229], ["Si", 0.3333, 0.1667, 0.229], ["Si", 0.5, 0.5, 0.229], ["Si", 0.6667, 0.8333, 0.229], ["Si", 0.5, 1.0, 0.229], ["Si", 0.6667, 0.3333, 0.229], ["Si", 0.8333, 0.6667, 0.229], ["Si", 0.8333, 0.1667, 0.229], ["C", 0.1667, 0.6667, 0.2434], ["C", 0.3333, 0.0, 0.2434], ["C", 0.1667, 0.1667, 0.2434], ["C", 0.3333, 0.5, 0.2434], ["C", 0.5, 0.8333, 0.2434], ["C", 0.5, 0.3333, 0.2434], ["C", 0.6667, 0.6667, 0.2434], ["C", 0.8333, 0.0, 0.2434], ["C", 0.6667, 0.1667, 0.2434], ["C", 0.8333, 0.5, 0.2434], ["C", 0.0, 0.8333, 0.2434], ["C", 0.0, 0.3333, 0.2434], ["H", 0.1667, 0.6667, 0.2677], ["H", 0.3333, 0.0, 0.2677], ["H", 0.1667, 0.1667, 0.2677], ["H", 0.3333, 0.5, 0.2677], ["H", 0.5, 0.8333, 0.2677], ["H", 0.5, 0.3333, 0.2677], ["H", 0.6667, 0.6667, 0.2677], ["H", 0.8333, 0.0, 0.2677], ["H", 0.6667, 0.1667, 0.2677], ["H", 0.8333, 0.5, 0.2677], ["H", 0.0, 0.8333, 0.2677], ["H", 0.0, 0.3333, 0.2677], ["Be", 0.1745, 0.9968, 0.7264], ["N", 0.688, 0.6523, 0.709], ["Be", 0.48, 0.1492, 0.7956], ["Be", 0.6691, 0.6783, 0.7476], ["O", 0.0553, 0.5105, 0.8139], ["Be", 0.8983, 0.4598, 0.8253], ["Be", 0.5987, 0.6898, 0.8368], ["O", 0.2848, 0.305, 0.7563], ["Be", 0.1495, 0.9836, 0.95], ["Be", 0.5047, 0.779, 0.9456], ["N", 0.5734, 0.5332, 0.9586], ["Be", 0.7351, 0.5391, 0.7288], ["Be", 0.6931, 0.365, 0.8694], ["O", 0.6304, 0.8086, 0.6628], ["Be", 0.9883, 0.4834, 0.9287], ["N", 0.1546, 0.6573, 0.868], ["O", 0.3437, 0.2672, 0.8582], ["O", 0.957, 0.7642, 0.8], ["O", 0.3623, 0.478, 0.7093], ["O", 0.497, 0.8588, 0.7077], ["Be", 0.5879, 0.0004, 0.7304], ["Be", 0.0077, 0.592, 0.7263], ["O", 0.1949, 0.3361, 0.6609], ["N", 0.47, 0.1925, 0.76], ["Be", 0.157, 0.6138, 0.6758], ["O", 0.4973, 0.0256, 0.66], ["Be", 0.2, 0.5141, 0.9494], ["O", 0.0322, 0.5036, 0.9633], ["Be", 0.1247, 0.1842, 0.7415], ["Be", 0.5241, 0.2196, 0.8945], ["O", 0.7071, 0.0129, 0.7537], ["N", 0.7219, 0.5637, 0.7641], ["O", 0.1621, 0.8383, 0.9653], ["O", 0.8218, 0.1507, 0.9635], ["Be", 0.8893, 0.9513, 0.9335], ["O", 0.889, 0.0839, 0.9101], ["N", 0.6118, 0.1201, 0.805], ["O", 0.7766, 0.4269, 0.8018], ["O", 0.7363, 0.094, 0.8551], ["O", 0.2599, 0.9657, 0.867], ["Be", 0.0738, 0.7779, 0.7742], ["Be", 0.2849, 0.8064, 0.9531], ["Be", 0.9795, 0.5891, 0.8766], ["Be", 0.8547, 0.6965, 0.6938], ["N", 0.1668, 0.1405, 0.7103], ["N", 0.0176, 0.0186, 0.9593], ["Be", 0.4749, 0.784, 0.6774], ["Be", 0.4862, 0.6805, 0.791], ["Be", 0.1938, 0.0378, 0.7973], ["Be", 0.3544, 0.2865, 0.8229], ["O", 0.6461, 0.7717, 0.8682], ["Be", 0.7164, 0.2721, 0.7857], ["Be", 0.3457, 0.0137, 0.6745], ["Be", 0.3013, 0.4677, 0.835], ["Be", 0.3792, 0.1398, 0.8521], ["Be", 0.8582, 0.535, 0.773], ["N", 0.0026, 0.0414, 0.6613], ["O", 0.435, 0.6037, 0.8233], ["Be", 0.5926, 0.413, 0.9417], ["O", 0.1516, 0.5262, 0.9157], ["Be", 0.0463, 0.1524, 0.8941], ["O", 0.834, 0.9549, 0.7052], ["Be", 0.5868, 0.0862, 0.8481], ["N", 0.3058, 0.1473, 0.96], ["Be", 0.7783, 0.3197, 0.7261], ["O", 0.8406, 0.6358, 0.6605], ["N", 0.1571, 0.9553, 0.7643], ["Be", 0.2322, 0.3819, 0.78], ["Be", 0.1906, 0.5303, 0.8817], ["Be", 0.3583, 0.5473, 0.7426], ["O", 0.1127, 0.922, 0.9128], ["Be", 0.5148, 0.2123, 0.7252], ["Be", 0.1951, 0.2164, 0.9455], ["O", 0.2155, 0.3292, 0.8132], ["N", 0.8137, 0.8516, 0.7658], ["N", 0.5556, 0.2093, 0.8607], ["Be", 0.8762, 0.1881, 0.7683], ["Be", 0.1058, 0.5457, 0.7787], ["Be", 0.6533, 0.1434, 0.6765], ["N", 0.3369, 0.6826, 0.961], ["O", 0.6636, 0.3368, 0.6597], ["Be", 0.6982, 0.8936, 0.7778], ["Be", 0.1469, 0.1796, 0.6758], ["Be", 0.8632, 0.1908, 0.9314], ["N", 0.0263, 0.6194, 0.7617], ["O", 0.1909, 0.2349, 0.9099], ["Be", 0.1622, 0.6442, 0.8315], ["O", 0.7105, 0.6503, 0.8201], ["O", 0.1468, 0.6784, 0.7057], ["Be", 0.9584, 0.7637, 0.9181], ["O", 0.4604, 0.9813, 0.9626], ["Be", 0.9991, 0.9748, 0.6951], ["Be", 0.0414, 0.1914, 0.8217], ["Be", 0.0957, 0.9103, 0.8768], ["Be", 0.6504, 0.4908, 0.7988], ["O", 0.64, 0.3771, 0.9067], ["O", 0.4701, 0.8932, 0.8582], ["N", 0.3204, 0.6423, 0.6635], ["N", 0.7977, 0.1483, 0.6635], ["O", 0.4368, 0.9328, 0.7551], ["N", 0.5715, 0.8484, 0.8009], ["Be", 0.9921, 0.9936, 0.8437], ["O", 0.3567, 0.1685, 0.6589], ["Be", 0.8682, 0.0611, 0.6764], ["N", 0.0123, 0.1386, 0.8585], ["Be", 0.556, 0.9747, 0.7821], ["Be", 0.2663, 0.316, 0.8799], ["O", 0.4873, 0.3313, 0.707], ["Be", 0.4263, 0.3068, 0.7707], ["O", 0.505, 0.6347, 0.7584], ["Be", 0.7242, 0.3251, 0.9296], ["O", 0.2857, 0.7865, 0.8193], ["Be", 0.5622, 0.8489, 0.8805], ["Be", 0.8587, 0.1007, 0.8725], ["Be", 0.2786, 0.9625, 0.9037], ["O", 0.9016, 0.1824, 0.8039], ["Be", 0.9809, 0.922, 0.7813], ["Be", 0.3648, 0.8641, 0.7227], ["O", 0.0515, 0.0355, 0.8095], ["Be", 0.8755, 0.7391, 0.8311], ["N", 0.3037, 0.9725, 0.7113], ["O", 0.8506, 0.4753, 0.8582], ["Be", 0.3469, 0.0181, 0.7517], ["N", 0.9378, 0.8357, 0.861], ["O", 0.9774, 0.1493, 0.7501], ["Be", 0.3247, 0.3009, 0.7185], ["O", 0.9849, 0.6295, 0.912], ["O", 0.6343, 0.1697, 0.7123], ["O", 0.2606, 0.4526, 0.8685], ["Be", 0.4475, 0.8244, 0.8247], ["Be", 0.3098, 0.4875, 0.676], ["Be", 0.7566, 0.1183, 0.8203], ["Be", 0.6827, 0.6953, 0.9453], ["O", 0.6471, 0.8108, 0.9636], ["Be", 0.4545, 0.1426, 0.9503], ["Be", 0.1648, 0.6839, 0.9052], ["Be", 0.4632, 0.95, 0.9232], ["O", 0.0062, 0.8338, 0.7031], ["O", 0.1839, 0.3537, 0.9622], ["O", 0.338, 0.1199, 0.8147], ["Be", 0.7059, 0.8021, 0.6945], ["O", 0.2019, 0.8624, 0.6594], ["O", 0.8607, 0.3274, 0.9191], ["O", 0.441, 0.0888, 0.9153], ["O", 0.5462, 0.8698, 0.9152], ["Be", 0.8438, 0.9897, 0.7415], ["Be", 0.5295, 0.5121, 0.6975], ["Be", 0.79, 0.7903, 0.8842], ["N", 0.8386, 0.4869, 0.7115], ["Be", 0.5008, 0.3176, 0.6709], ["Be", 0.8391, 0.4844, 0.6743], ["O", 0.2905, 0.8303, 0.9177], ["O", 0.4939, 0.4699, 0.6607], ["O", 0.4851, 0.3849, 0.8013], ["O", 0.8195, 0.2946, 0.758], ["Be", 0.1512, 0.8257, 0.6951], ["N", 0.6244, 0.2943, 0.9591], ["Be", 0.798, 0.7125, 0.785], ["N", 0.8154, 0.7796, 0.9212], ["O", 0.001, 0.5104, 0.6598], ["O", 0.2234, 0.5075, 0.7652], ["Be", 0.2942, 0.8376, 0.8549]]}, "definitions": "The barrier for holes is the channel's valence edge less the insulator's, and that for electrons is the insulator's conduction edge less the channel's. By our own rule, the glass's valence edge passes over one filled level for every 20 anions, which in oxides usually puts it 0.2 to 0.7 eV under the highest, and with nitrogen can put it further. Its conduction edge passes over up to as many empty levels that are spread over fewer than ten atoms.", "run_times": ["r²SCAN and HSE06 on the channel's crystal (8 atoms): 8 s on 16 vCPUs (Intel Xeon).", "melt, quench and vibrations of the glass with PET-MAD, 6 runs (161 atoms): 1,662 to 3,516 s each on 4 vCPUs (AMD EPYC, Intel Xeon).", "r²SCAN relaxation of the glass in the DFT code, 6 runs (161 atoms): 75 to 212 s each on 16 vCPUs (AMD EPYC).", "levels of the glass in the DFT code, once with HSE06 and twice with dielectric-dependent PBE0, 6 runs (161 atoms): 147 to 275 s each on 16 vCPUs (AMD EPYC).", "melt and quench of the insulator on the channel with PET-MAD, 10 runs (330 atoms): 1,388 to 2,759 s each on 16 vCPUs (AMD EPYC).", "r²SCAN relaxation of the stack in the DFT code, 10 runs (426 atoms): 173 to 332 s each on 16 vCPUs (Intel Xeon)."]}